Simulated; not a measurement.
{"what": "Modifying a surface, as before an etch: O replaced by 2 F, on fluorinated anatase TiO₂(001), with 4.7 terminal F per nm²", "coverage": "1 exchange in the cell, which is 0.8 per nm², or 1/9 for each (1×1) cell of the unreconstructed face", "series": "The coverage changes, through 1, 2, 3, 4 and 6 in the cell.", "method": "Plane-wave PAW DFT in our DFT code, with a smooth cutoff centred on 570 eV, a Γ-centred 2×2 mesh, a dipole correction, and Gaussian smearing of 0.02 eV, extrapolated to zero. Slabs and gases were relaxed in r²SCAN+rVV10. RPBE, rev-vdW-DF2 and HSE06 are single points on the r²SCAN+rVV10 structures and lattice, and of those only rev-vdW-DF2 has dispersion. The cell keeps the untreated lattice, so a modified layer can be strained. Energies have no zero-point, thermal or spin–orbit terms, and none is a barrier. Each slab's energy had a search for lower electronic states, spin-polarised ones included (a lighter one in HSE06). Each gas is the lowest of a few shapes, in each functional's own lowest spin, which needn't be the measured ground state.", "starting_surface": "Ti₃₆F₁₂O₆₆, over 128.3 Å². The slab was cut from the bulk crystal, with 4 trilayers, of which the lowest 2 are held. In every third row of its Ti–O–Ti bridges each O was exchanged for two F, at places that were sought with the learned potential PET-MAD and ranked in r²SCAN+rVV10. Its back has the same ending, which is held too. The spacing of the opened rows is this cell's, and the slab leaves out the real clean face's reconstruction.", "search": "Basin hopping with short anneals, on the learned potentials PET-MAD-XS and PET-MAD-S (1.6), which have no spin, tried 5,619 structures, with the added atoms on the surface, in its bonds and beneath it. The lowest structures from other starting surfaces were also tried here, first on a learned potential. The structure shown was missed by this coverage's own search, and taken from a slab with the same free atoms, which had been reached from another starting surface. The surface's own atoms could move, but none was added or lost beyond the exchange, which fixes only the net composition. A structure didn't count if a molecule had come off, if two like added atoms had bonded, if one lay among the held atoms, or if it stood over 6 Å above the starting top. DFT calculated 17 of them and relaxed 12, with PET-MAD-S choosing the optimiser's steps. The lowest in this cell needn't be the real surface's form, nor one that it can reach.", "known_errors": "This surface's values haven't been checked against measurements. On elemental metals, r²SCAN+rVV10 overbound 14 measured adatoms by a mean 12% of their bonds (0.41 eV), and RPBE erred by 5%. Against nine measured enthalpies of reactions among main-group gases, the bare electronic energies were off by a mean 2% (0.16 eV) in r²SCAN+rVV10, 8% in RPBE, 5% in rev-vdW-DF2 and 2% in HSE06. Against four of tungsten's fluorides, which also lack spin–orbit coupling, r²SCAN+rVV10 overbound by a mean 7% (0.9 eV). Removal energies haven't been checked against measurements, and aren't etch rates. They can jump by several eV between coverages, with how well the hole heals. Of about 1,600 whose remaining atoms another calculation also reached, a fifth were over 10% lower with the rest in its lowest known form. RPBE's removal energies can be far below the others'. In one test each on Si, TiN and HfO₂, relaxing the slabs in RPBE at its own volume raised them by 1, 5 and 19% (up to 0.65 eV), which closed under a fifth of that difference. A second search, twice as hard and from another seed, ended over 0.05 eV a cell above or below the first in 3 of 78 plain overlayers, and in 33 of 76 rebuilt layers. Those 33 differed by a median 3% of the mean reaction energy (0.04 eV), and four by over 10%. On the same structures and one k-point, VASP differed from our DFT code by a mean 0.7% in both 173 reaction energies (0.01 eV) and 100 removal energies (0.03 eV). Lower structures can still have been missed. A rebuilt layer's shift of levels depends on the structure that its search ended in, which all the methods share. In 76 such layers a second search moved it by a mean 22% (0.24 eV) in r²SCAN+rVV10, and by up to 2 eV, with a change of sign. It moved 78 plain overlayers' shifts by a mean 4%, and seven of those by 0.05 to 0.5 eV.", "lowest_structure_in_r²SCAN+rVV10": "Back bonds broken in the cell, besides those of the atoms that were exchanged: 2. Added atoms that lie beneath a neighbour: 0. New bonds among the surface's own atoms: 2 Ti–O.", "reaction_energies_eV (negative is downhill)": [{"reaction": "O(surface) + 2 HF(g) → 2 F(surface) + H₂O(g)", "mean_from_the_starting_surface": {"r²SCAN+rVV10": -1.57, "RPBE": -0.85, "rev-vdW-DF2": -1.29, "HSE06": -1.14}, "methods_on_its_sign": "they agree"}, {"reaction": "O(surface) + F₂(g) → 2 F(surface) + 1/2 O₂(g)", "mean_from_the_starting_surface": {"r²SCAN+rVV10": -4.71, "RPBE": -3.88, "rev-vdW-DF2": -4.29, "HSE06": -4.34}, "methods_on_its_sign": "they agree"}], "taking_off_an_atom": {"about": "The energy to take one atom of the surface into the gas, alone or with ligands from within 5 Å. PET-MAD-S ranked up to 12 unlike atoms that have enough within that reach, mostly with only their own and the nearest others, and DFT relaxed what the easiest of those left behind. That had no further search, so each value is an upper bound on its reaction's energy in this cell. A lone atom was taken from a modified site. Bonds and moves are net changes, since a like atom can drop into the hole. Only these products were tried.", "from_this_surface": [{"leaves_as": "TiF₄(g)", "its_unpaired_electrons_in_r²SCAN+rVV10": 0, "energy_eV": {"r²SCAN+rVV10": 5.2, "RPBE": 2.74, "rev-vdW-DF2": 4.39, "HSE06": 4.28}, "methods_on_the_sign": "they agree", "bonds_cut": {"Ti–O": 3, "Ti–F": 3}, "its_ligands": "It had 3 of its 4 ligands, and took 1 from other atoms.", "atoms_tried": 9, "largest_move_of_the_rest_Å": 0.44, "with_the_rest_in_its_lowest_known_form": {"about": "Another calculation reached a lower structure of the remaining atoms, by taking TiF₄ off the surface with O replaced by 2 F (1 in the cell), in another structure of that surface. Getting there from this one may take several hops, which weren't calculated.", "energy_eV": {"r²SCAN+rVV10": 4.86, "RPBE": 2.4, "rev-vdW-DF2": 4.06, "HSE06": 3.89}}}]}, "the_modified_layer": {"about": "All in r²SCAN+rVV10, as means over each group. For the surface's own atoms, two numbers are the values before and after the modification. Bonds are judged by distance. A back bond joins two of the starting surface's atoms, other than H and terminal groups, and counts as broken once it's 25% longer or another atom has gone into it. ICOHP (more negative for a stronger covalent bond, and not a bond energy) and the bond order ICOBI come from our DFT code's own, still provisional projection, and compare only between bonds of the same elements. Bader's charges are left out where their basins are in doubt. Löwdin's depend on the projection, and show only trends. The starting surface already has atoms like the added ones, so which count as added, here and in the structure, goes only by matching their places, and differs from the net change. That also counts any contact that has only slipped across our limit for a bond, with hardly a move.", "added_atoms": [{"atoms": "2 F, bonded to 1 Ti", "height_over_those_Å": 1.59, "Bader_charge_e": -0.59, "Löwdin_charge_e": -0.37, "F–Ti": {"length_Å": 1.75, "ICOHP_eV": -6.46, "ICOBI": 0.96}}], "net_change_in_the_count_of_F_atoms, by_their_bonds_to_atoms_other_than_H": {"F with 2": 2}, "lowest_and_highest_added_atom_over_the_starting_top_Å": [-0.0, 0.33], "mean_distance_to_the_nearest_like_added_atom_Å": {"F": 3.94}, "the_surface's_atoms": [{"atoms": "2 Ti, bonded to 1 F of the added atoms", "rise_Å": 0.19, "Bader_charge_e": [2.32, 2.4], "change_of_Löwdin_charge_e": 0.1, "back_bonds_an_atom": {"before": 5.0, "kept": 3.5, "broken": 1.0, "lost_in_the_exchange": 0.5}, "kept_back_bonds": {"to": "O", "length_Å": [1.905, 1.951], "ICOHP_eV": [-4.57, -4.24], "ICOBI": [0.669, 0.644]}}], "broken_back_bonds_in_the_cell": 2}, "levels_eV": {"about": "The edges are the highest filled and lowest empty levels on the mesh, from the vacuum over the top face. The whole slab's are often states of its untreated back, so the upper half's take only levels with a third or more of their weight above about the starting slab's middle, and can jump by 1 eV or more as a level crosses that share. They are a thin slab's, which may be surface states, and aren't the bulk's ionisation energy or electron affinity.", "edges": {"r²SCAN+rVV10": {"before": {"whole_slab": [-8.92, -6.04], "upper_half": [-8.92, -6.04]}, "after": {"whole_slab": [-8.91, -6.1], "upper_half": [-8.91, -6.1]}}, "HSE06": {"before": {"whole_slab": [-9.75, -5.72], "upper_half": [-9.75, -5.72]}, "after": {"whole_slab": [-9.73, -5.78], "upper_half": [-9.73, -5.78]}}}, "rise_of_the_vacuum_level_over_the_held_atoms'_potential": {"r²SCAN+rVV10": 0.06, "RPBE": 0.07, "rev-vdW-DF2": 0.07, "HSE06": 0.05}}, "other_structures": {"others_that_r²SCAN+rVV10_relaxed_to_within_0.01_to_0.2_eV_a_cell": 6, "some_with_other_sites_or_bonds (which needn't be the next lowest)": [{"r²SCAN+rVV10_energy_above_this_one_eV_a_cell": 0.02, "added_atoms": "1 F bonded to 1 Ti; 1 F bonded to 2 Ti. Broken bonds of the surface's own: 1. New ones: 1."}, {"r²SCAN+rVV10_energy_above_this_one_eV_a_cell": 0.07, "added_atoms": "1 F bonded to 1 Ti; 1 F bonded to 2 Ti. Broken bonds of the surface's own: 0."}]}, "structure": {"about": "Relaxed in r²SCAN+rVV10, in Cartesian Å, and without its 66 deepest atoms.", "cell": [[11.325, 0.0, 0.0], [0.0, 11.325, 0.0], [0.0, 0.0, 30.0]], "added": ["F 11.29 2.05 12.45", "F 3.80 1.24 12.11"], "others": ["F 0.02 5.38 12.41", "F 3.74 9.95 12.20", "F 7.61 8.86 12.17", "F 7.50 6.27 12.10", "O 7.61 3.58 11.19", "O 3.72 3.93 11.19", "O 7.49 0.18 11.19", "O 3.81 7.34 11.16", "O 11.28 7.65 10.98", "F 0.05 11.23 10.98", "Ti 11.30 5.85 10.72", "Ti 0.01 1.90 10.71", "Ti 3.80 9.05 10.71", "Ti 7.52 9.80 10.70", "Ti 3.75 2.24 10.68", "Ti 7.57 5.27 10.66", "Ti 7.54 1.88 10.48", "Ti 3.77 5.63 10.46", "F 11.31 3.75 10.45", "Ti 0.00 9.35 10.42", "O 5.66 9.42 10.26", "O 1.87 1.88 10.25", "O 9.42 5.65 10.22", "O 1.92 9.41 10.22", "O 9.42 9.54 10.22", "O 9.48 1.80 10.21", "O 5.62 1.96 10.21", "O 5.69 5.56 10.19", "O 1.84 5.69 10.19", "O 7.52 9.47 8.69", "O 3.80 9.27 8.68", "O 3.74 1.94 8.68", "O 7.56 5.51 8.65", "O 7.54 1.86 8.63", "O 3.77 5.62 8.61", "O 0.02 1.74 8.60", "O 11.32 9.33 8.60", "O 11.29 5.76 8.59", "Ti 5.66 9.37 8.26", "Ti 1.87 1.86 8.25", "Ti 5.59 1.87 8.24", "Ti 9.45 5.62 8.24", "Ti 9.34 9.38 8.24", "Ti 1.98 9.38 8.24", "Ti 9.52 1.86 8.24", "Ti 1.79 5.63 8.23", "Ti 5.73 5.61 8.23"]}, "run_times": ["r²SCAN+rVV10 relaxation of the starting surface in our DFT code, with other functionals' single points (114 atoms): 867 s on 16 vCPUs (AMD EPYC).", "r²SCAN+rVV10 relaxations of a gas in our DFT code, with other functionals' single points, 5 runs (2 to 5 atoms): 143 to 1,851 s each on 8 vCPUs (AMD EPYC).", "relaxations with the treatment undone, on the learned potential PET-MAD-S (1.6): 131 s on 16 vCPUs (AMD EPYC).", "HSE06 single points in our DFT code, from r²SCAN+rVV10's states (114 atoms): 2,371 s on 32 vCPUs (Intel Xeon).", "basin hopping on the learned potentials PET-MAD-XS and PET-MAD-S (1.6), 2 runs (115 atoms): 1,272 to 1,534 s each on 16 vCPUs (AMD EPYC).", "r²SCAN+rVV10 relaxations of a coverage's candidates in our DFT code, with other functionals' single points, 2 runs (115 atoms): 1,696 to 3,027 s each on 16 vCPUs (AMD EPYC, Intel Xeon).", "relaxations with a learned potential, and not DFT (115 atoms): 2 s on one shared H100.", "r²SCAN+rVV10 relaxations of the surfaces that products leave behind, in our DFT code, with other functionals' single points (110 atoms): 1,361 s on 16 vCPUs (Intel Xeon).", "HSE06 single points in our DFT code, from r²SCAN+rVV10's states (115 atoms): 88 s on one H100."]}